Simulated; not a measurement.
{"formula": "AgTe2", "space_group": "P6_3/mmc", "property": "orbital make-up of the electronic states", "method": {"name": "r²SCAN+rVV10, with Löwdin's projections of the states", "program": "our DFT code", "known_error": "In our tests on 61 crystals, our DFT code and VASP agreed within 0.05 eV on a centre and 1 point on a share nine times in ten, but another choice of orbitals often changes a share by 10 to 60% of itself, and typically moves a centre by 0.1 eV, or by 0.3 for an early metal's d and 0.7 for a metal's p."}, "notes": ["Our DFT code projects the states on free atoms' orbitals, made orthogonal by Löwdin's method, and our own script averages over energy, so counts and shares are approximate.", "A shell's centre is the mean energy of the middle 80% of its filled states, over all its element's atoms, and its marks are the means around their 10% and 90% points. Its count includes its share of the bonds, so a formally empty shell has one too.", "Energies are from the Fermi level, and states are counted down to −12 eV, or −17 for Te 5s and Te 5p. A shell may have gaps between its marks, so its centre is a mean and needn't be a level. Weight in a distant band can pull a mark far out, and the centre too.", "Densities of states are of both spins, and are converged to about 5%, except beside narrow peaks and in dips. Those at the Fermi level are averaged over about 0.1 eV, so beside a steep edge they take in its tail.", "The rest of the states lies in shells that aren't named, such as most elements' outer s, or in no orbital, as between the atoms. Most metals' empty p shells aren't projected on, so their neighbours' counts and shares take in part of that weight.", "These states are calculated without spin–orbit coupling, which would split Te 5p."], "structure": {"cell": {"a": 4.343, "c": 11.246}, "sites": [["Ag", "2a", 0, 0, 0], ["Te", "4f", "1/3", "2/3", 0.1291]], "relaxed_in": "r²SCAN+rVV10", "starting_structure": "a calculated one from the Alexandria database"}, "values": {"filled_shells": {"Ag 4d": {"electrons_per_atom": 9.8, "centre_eV": -4.64, "lower_mark_eV": -5.4, "upper_mark_eV": -3.3}, "Te 5s": {"electrons_per_atom": 1.9, "centre_eV": -11.51, "lower_mark_eV": -12.8, "upper_mark_eV": -7.0}, "Te 5p": {"electrons_per_atom": 4.3, "centre_eV": -3.02, "lower_mark_eV": -5.8, "upper_mark_eV": -0.7}}, "states_at_the_fermi_level_per_eV_per_atom": 0.46, "mean_states_per_eV_per_atom_in_ranges_from_the_fermi_level": {"−1.5 to 0 eV": 0.53, "−0.3 to 0 eV": 0.51, "0 to 0.3 eV": 0.45, "0 to 1.5 eV": 0.34}, "shares_at_the_fermi_level_percent": {"Te 5p": 84, "Ag 4d": 10, "Te 5s": 2, "the rest": 4}, "states_at_the_fermi_level_per_eV_per_atom_of_its_element": {"Ag 4d": 0.14, "Te 5s": 0.015, "Te 5p": 0.58}}, "ground_state": {"method": "r²SCAN+rVV10", "program": "our DFT code", "energy_above_hull_meV_per_atom": 54, "magnetic_order": "none"}, "notes_on_the_results": {"notes": ["Within 1.5 eV of the Fermi level the density of states, per eV and atom and averaged over about 0.1 eV, is highest (1.02) at the lower end of that range. Within 1.5 eV of the Fermi level it is lowest (0.17) at +1.05 eV.", "The remaining notes are on the crystal's structure and ground state.", "Another structure of this formula, one built by analogy with a form of CuTe₂, in space group Pa-3, lies 45 meV per atom below the crystal."]}, "run_times": {"this_property": ["Our DFT code, r²SCAN+rVV10 single point with density of states (6 atoms, 400 k-points, 1,944-point k-mesh for the density of states): 6 s on 16 vCPUs (AMD EPYC)."]}}